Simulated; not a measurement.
{"formula": "ScCrC2", "space_group": "P6_3/mmc", "property": "pair of antisites", "of": {"defect": "Cr and Sc on each other's sites", "charge": 0}, "method": {"name": "r²SCAN supercell, relaxed in a fixed cell", "program": "dft", "known_error": "It wasn't checked against measurement; in our tests larger cells changed it by up to 0.52 eV, and may change it by more where the two atoms aren't neighbours or leave their sites."}, "notes": ["Two nearby atoms of unlike elements, from among Cr and Sc, were exchanged in an antiferromagnetic supercell of 96 atoms that repeats every 10.6 Å, and all atoms were relaxed in the fixed cell.", "The remaining notes are on the crystal's structure and ground state.", "r²SCAN puts the magnetic metals Cr, Fe and Co too low in energy beside many of their compounds, so one that has been made can seem unstable, most of all where that element is among its competing phases.", "r²SCAN can give a metal moments that are too large, or that the real one lacks, and can choose the wrong order."], "structure": {"cell": {"a": 3.266, "c": 9.005}, "sites": [["Sc", "2a", 0, 0, 0], ["Cr", "2c", "1/3", "2/3", 0.25], ["C", "4f", "1/3", "2/3", 0.6652]], "relaxed_in": "r²SCAN", "starting_structure": "a calculated one from the Materials Project"}, "values": {"energy_to_exchange_two_nearby_atoms_eV": 2.42}, "ground_state": {"method": "r²SCAN", "program": "dft", "energy_above_hull_meV_per_atom": 1, "magnetic_order": "antiferromagnetic"}, "notes_on_the_results": {"notes": ["The pair is Cr–Sc (2.93 Å), whose exchange takes 2.42 eV.", "The mean distance to the atoms that were nearest to each site goes from 2.03 to 2.16 Å with Sc on Cr's site (6 C) and from 2.40 to 2.40 Å with Cr on Sc's site (6 C, which end at 2.32 to 2.52 Å).", "The exchanged atoms' moments: Cr +2.9 μB, against +1.2 on its own site. Each is counted in a sphere whose size follows the atom's shortest bond, so part of a change can come from that. It has a net moment of 1.06 μB.", "A learned potential (PET-OMat) gave DFT its first guess, and found no other low minimum by pushing the atoms around this pair, leaving aside any in which it goes back."]}, "run_times": {"this_property": ["The learned potential PET-OMat, relaxations of a supercell with an antisite pair (96 atoms, 1 defect position): 50 s on 16 vCPUs (AMD EPYC).", "r²SCAN relaxation in a fixed cell, 2 runs (96 atoms, 16 k-points, spin-polarised, 5 steps): 1.9 to 2.4 min each on 16 vCPUs (AMD EPYC).", "r²SCAN single point, 5 runs (spin-polarised): from 37 s (16 atoms, 1,134 k-points) to 13 min (96 atoms, 189 k-points) on 16 vCPUs (AMD EPYC), summing to 18 min.", "r²SCAN single point (16 atoms, 96 k-points, spin-polarised): 25 s on 4 vCPUs (AMD EPYC).", "Together these used 6.3 vCPU-hours.", "Its runs, timed or not, include those on the perfect crystal."]}}